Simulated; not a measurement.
{"formula": "RbMnAuS2", "space_group": "Cmme", "property": "orbital make-up of the electronic states", "method": {"name": "r²SCAN+rVV10, with Löwdin's projections of the states", "program": "our DFT code", "known_error": "In our tests on 61 crystals, our DFT code and VASP agreed within 0.05 eV on a centre and 1 point on a share nine times in ten, but another choice of orbitals often changes a share by 10 to 60% of itself, and typically moves a centre by 0.1 eV, or by 0.3 for an early metal's d and 0.7 for a metal's p."}, "notes": ["Our DFT code projects the states on free atoms' orbitals, made orthogonal by Löwdin's method, and our own script averages over energy, so counts and shares are approximate.", "A shell's centre is the mean energy of the middle 80% of its filled states, over all its element's atoms, and its marks are the means around their 10% and 90% points. Its count includes its share of the bonds, so a formally empty shell has one too.", "Energies are from the valence-band top, and states are counted down to −12 eV, or −17 for Rb 4p and S 3p. A shell may have gaps between its marks, so its centre is a mean and needn't be a level. Weight in a distant band can pull a mark far out, and the centre too.", "The shares of the highest filled and the lowest empty state are means over any states that are degenerate with them. Those within 0.3 eV can differ, since a flatter band nearby can outweigh that state.", "These states are calculated without spin–orbit coupling, which would split Au 5d and Rb 4p.", "The remaining notes are on the crystal's structure and ground state.", "Without a U, the gap in r²SCAN+rVV10 of a compound with moments on an open d shell can be several times too narrow.", "With spin–orbit coupling a gap in r²SCAN+rVV10 is usually too narrow, so it needn't be nearer the real one than the gap without.", "r²SCAN+rVV10 can choose the wrong magnetic order, or give one to a crystal that really has none."], "caution": "Some of these results are doubtful; see the notes after them.", "structure": {"cell": {"a": 5.992, "b": 13.519, "c": 5.902}, "sites": [["Rb", "4g", 0, 0.25, 0.2747], ["Mn", "4a", 0.25, 0, 0], ["Au", "4d", 0, 0, 0.5], ["S", "8m", 0, 0.1109, 0.8016]], "relaxed_in": "r²SCAN+rVV10", "starting_structure": "a calculated one from the Alexandria database"}, "values": {"filled_shells": {"Rb 4p": {"electrons_per_atom": 6.0, "centre_eV": -11.31, "lower_mark_eV": -11.4, "upper_mark_eV": -11.2}, "Mn 3d": {"electrons_per_atom": 5.4, "centre_eV": -2.63, "lower_mark_eV": -4.3, "upper_mark_eV": -0.8}, "Au 5d": {"electrons_per_atom": 9.6, "centre_eV": -3.76, "lower_mark_eV": -5.4, "upper_mark_eV": -1.9}, "S 3p": {"electrons_per_atom": 5.0, "centre_eV": -3.16, "lower_mark_eV": -5.5, "upper_mark_eV": -0.9}}, "shares_within_0.3_eV_of_the_valence_band_top_percent": {"S 3p": 43, "Au 5d": 25, "Mn 3d": 21, "the rest": 12}, "shares_within_0.3_eV_of_the_conduction_band_bottom_percent": {"Mn 3d": 45, "S 3p": 7, "Au 5d": 1, "the rest": 47}, "shares_of_the_highest_filled_state_percent": {"S 3p": 57, "Mn 3d": 30, "Au 5d": 11, "the rest": 2}, "shares_of_the_lowest_empty_state_percent": {"Mn 3d": 37, "S 3p": 8, "the rest": 55}}, "ground_state": {"method": "r²SCAN+rVV10", "program": "our DFT code", "energy_above_hull_meV_per_atom": 0, "magnetic_order": "antiferromagnetic"}, "notes_on_the_results": {"notes": ["The highest energy at which Rb 4p holds most of the states is −11.14 eV, and the next band begins 5.05 eV above that.", "The rest of the states lies in shells that aren't named, such as most elements' outer s, or in no orbital, as between the atoms. At the conduction-band bottom it is so large that the named shells are a poor description. Most metals' empty p shells aren't projected on, so their neighbours' counts and shares take in part of that weight.", "The remaining notes are on the crystal's structure and ground state.", "The crystal's relaxation began in space group P2/c with 10 atoms in the primitive cell, and ended within 0.03 Å of the higher symmetry of space group Cmme."]}, "run_times": {"this_property": ["Our DFT code, r²SCAN+rVV10 single point with density of states (20 atoms, 60 k-points, 400-point k-mesh for the density of states, spin-polarised): 2.0 min on 16 vCPUs (Intel Xeon)."]}}